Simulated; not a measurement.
{"reaction": "[Pb(H₂O)₆]²⁺ + C₃H₄N₂ ⇌ [Pb(C₃H₄N₂)(H₂O)₅]²⁺ + H₂O", "what": "Binding of C₃H₄N₂, to give Pb(II) with 1 × pyrazole, at a net charge of +2", "ligand": {"name": "pyrazole", "as_a_neutral_molecule": "C₃H₄N₂", "SMILES_without_its_movable_protons,_and_with_its_donors_numbered": "c1cc[n-:1][n:2]1"}, "about": "An equilibrium in water at 25 °C and infinite dilution, of the sort that decides what wet etches, cleans and polishes dissolve and keep in solution. A complex here has one central atom, and is given in its lowest form found, with whatever number of bound waters that has. Ions and ligands are crossed to fill series, so many of these species would really precipitate, polymerise or react further, or form too slowly to be seen, and none of that is considered.", "series": ["Binding of C₃H₄N₂, to give M(II) with 1 × pyrazole, at a net charge of +2", "Binding of L, with a charge of 0, to give Pb(II) with 1 × L, at a net charge of +2", "Binding of C₃H₄N₂, to give Pb(II) with n × pyrazole, at a net charge of +2"], "method": {"solvent": "There are two models of the water, both inside a continuum. The fuller one gives each solute 12 explicit outer waters, beyond any that are bound to its centre. The other has no outer waters. The continuum has no hydrogen bonds, and hydrates small or highly charged ions too weakly, so without outer waters a reaction that neutralises charge is often too favourable by many powers of ten.", "structures": "The learned potential OrbMol-v2, with a cheap continuum and corrections from DFT, searched the number of bound waters, the donors, the protons' places, the shape and the conformation. The lowest forms were then relaxed in B3LYP-D4 by PySCF, in C-PCM water with SMD's radii, with def2-SVP on H to F, def2-TZVP on heavier atoms (less the main groups' f functions), and diffuse functions on N, chalcogens and halogens. They were ranked by their free energy in ωB97M-V, the main method, less 8 kJ/mol for each bound water, which is our estimate of its gain from outer waters. The lowest was given outer waters, as were any close second and any likely form with one or two more bound waters, which may last only among outer ones. The lowest of those was then taken, by that method and the potential's vibrations, or by DFT's own where those were in doubt. It's used in every method. The model with no outer waters uses the form from which that cluster was begun, which needn't be its own lowest. Except under its clusters, a species is described below as it is with no outer waters.", "outer_waters": "The learned potential searched about 250 arrangements of the outer waters on that form, and B3LYP-D4 relaxed the whole of the likeliest cluster in which the solute keeps its protons and ligands. Its vibrations are from one-sided differences of DFT's forces, less the potential's estimate of their anharmonic error. A solute X has the chemical potential of X(H₂O)₁₂, less that of (H₂O)₁₂ at a twelfth of the liquid's concentration. One minimum so stands for the liquid's many arrangements. Bound waters may come off as it relaxes, which leaves more than 12 outer ones, and those further ones are subtracted at water's own chemical potential. The solute's conformation isn't searched again among the waters, so it may keep an inner hydrogen bond that they would really open. A free ligand, or an ion with only water's ligands, usually has the mean of two or three independent searches. Any CCSD(T) value with outer waters is ωB97M-V's, plus what CCSD(T) changes in the reaction without them, in which each proton is for this counted as H₃O⁺ less H₂O. There is none if a species has another form among the waters.", "free_energies": "All methods share the terms for nuclear motion: a rigid rotor with B3LYP-D4's unscaled harmonic vibrations, from differences of its forces, with Grimme's free-rotor entropy for modes under about 100 cm⁻¹. Small imaginary wavenumbers, which waters' nearly free turns often give, count as real. The terms include the spin's multiplicity and the symmetry number, which for a complex and its clusters is that of its donors on the nearest ideal polyhedron, halved if it's chiral and its ligand isn't. A linear complex has the whole molecule's, if that is larger. Other forms, conformers and orbital degeneracy aren't counted. Solutes are at 1 mol/L, and water is the pure liquid.", "energies": "Final energies are single points by PySCF, in the def2-TZVPD basis with density fitting, in SMD's continuum of water at 25 °C, with SMD18's radii for Br and I and at least 2 Å for each metal. Elements past Kr have def2's scalar-relativistic core potentials, and there is no other relativity, no spin–orbit coupling and no counterpoise correction. The second continuum is C-PCM, with 1.2 times the van der Waals radii (1.32 Å for H, and at least 2.4 Å for metals) and no surface tensions. The values in a vacuum are on the same structures. There most ions with two or more negative charges don't bind their last electrons, which only the basis holds in. CCSD(T) is a composite estimate of its basis limit in a vacuum, with ωB97M-V's solvation energy added: Hartree–Fock in quadruple zeta, MP2's correlation extrapolated from triple and quadruple zeta (both by PySCF), and Psi4's DLPNO-CCSD(T) less its local MP2 in triple zeta, with its normal cut-offs, but for a tight one on pairs and looser ones on triples. The bases are jun-cc-pV(n+d)Z for H, B to F and Al to Cl, cc-pwCVnZ for the d block, and aug-cc-pwCVnZ less its highest diffuse shell for the heavier p block, with core potentials from Cu on. The d block's outer cores and the heavier p block's d shells are correlated, and other cores are frozen. On 14 small reactions of ours, the local approximation was 0.014 eV (0.6% of their mean size) from canonical CCSD(T) on average, and at most 0.04 eV (3%), and bound every complex a little too weakly.", "water": "With outer waters, a water molecule's chemical potential is the step from (H₂O)₁₂ to (H₂O)₁₃, by the means of about 16 searches of each. Without them, it's that of one molecule in the continuum, at 55.34 mol/L.", "properties": "Charges, spins and Wiberg's bond orders are of ωB97M-V's orbitals in SMD, in intrinsic atomic orbitals that are built on the free atoms' Hartree–Fock orbitals. The frontier levels are that calculation's too, where the lowest empty one is often a diffuse state, and the dipole is about the centre of mass.", "tests": "Of 464 species that were searched again with twice the starts, 13 came out over 14 kJ/mol lower with outer waters, which is 2.5 powers of ten in a constant, and 13 as much higher. The largest fall was 25 kJ/mol. Of 925 searches of outer waters on ions that had several, 1 ended over 25 kJ/mol above their middle one, or the lower of two. Such a stray is left out, but wouldn't be noticed in a complex with a ligand, which nearly always has only one. In 189 reactions with no outer waters, ωB97M-V/def2-QZVPPD was 2.9 kJ/mol from the main method on average (4.2% of their free energies' mean size). In 189 reactions with no outer waters, ωB97M-V by Psi4 was 0.9 kJ/mol from the main method on average (1.3% of their free energies' mean size).", "runs": "The runs below include those on rival forms, whose warnings needn't apply to the forms that are used."}, "results": [{"model": "with 12 outer waters", "equation": "[Pb(H₂O)₆]²⁺ + C₃H₄N₂ ⇌ [Pb(C₃H₄N₂)(H₂O)₅]²⁺ + H₂O", "known_error": "Against 553 binding constants that were measured, or follow from measured constants, ωB97M-V's values with 12 outer waters were 2.5 powers of ten off on average (50% of their mean size), with a mean error of +1.8. The other methods' average misses were: PBE0-D3(BJ) 3.3, r²SCAN-D4 2.9, CCSD(T) 2.5 (on 131). Between like-charged cases that differ only in the ion or the ligand, the 2741 changes were off by 67% of their measured mean size, and 92% of the 1754 of a power of ten or more had the right sign. Within one oxidation state, the 2708 changes were off by 67% of their measured mean size, and 92% of the 1736 of a power of ten or more had the right sign. The check of ωB97M-V, whose marks were 2 powers of ten, 50% and 85%, was missed. For the 270 with a ligand that we class, like this one, as binding by one donor, the mean error was +0.3, with a standard deviation of 1.9. For the 78 with this case's charges, the mean error was +2.4, with a standard deviation of 1.8. For the 24 with this ion, the mean error was +0.6, with a standard deviation of 2.6. Too few have this ligand to give an error for those.", "scatter": "Independent searches of one solute's outer waters scatter by about 6 kJ/mol, which here is a standard deviation of about 1.4 in the value.", "log₁₀ K of binding": {"ωB97M-V": 2.7, "PBE0-D3(BJ)": 1.0, "r²SCAN-D4": 1.4}, "agreement": "The 3 methods agree in sign, and span 1.7, or 63% of ωB97M-V's value. They share the structures and the model of the water, whose errors aren't in that spread."}, {"model": "with no outer waters", "equation": "[Pb(H₂O)₆]²⁺ + C₃H₄N₂ ⇌ [Pb(C₃H₄N₂)(H₂O)₄]²⁺ + 2 H₂O", "known_error": "Against 553 binding constants that were measured, or follow from measured constants, ωB97M-V's values with no outer waters were 9.3 powers of ten off on average (185% of their mean size), with a mean error of +9.3. The other methods' average misses were: PBE0-D3(BJ) 10.0, r²SCAN-D4 10.1, LC-ωPBE-D3(BJ) 10.4, CCSD(T) 9.1 (on 188). Between like-charged cases that differ only in the ion or the ligand, the 2741 changes were off by 121% of their measured mean size, and 93% of the 1754 of a power of ten or more had the right sign. Within one oxidation state, the 2708 changes were off by 120% of their measured mean size, and 93% of the 1736 of a power of ten or more had the right sign. The check of ωB97M-V, whose marks were 2 powers of ten, 50% and 85%, was missed. For the 270 with a ligand that we class, like this one, as binding by one donor, the mean error was +6.9, with a standard deviation of 5.1. For the 78 with this case's charges, the mean error was +4.3, with a standard deviation of 3.5. For the 24 with this ion, the mean error was +7.2, with a standard deviation of 5.2. Too few have this ligand to give an error for those.", "log₁₀ K of binding": {"ωB97M-V": 0.0, "PBE0-D3(BJ)": 0.8, "r²SCAN-D4": -0.6, "LC-ωPBE-D3(BJ)": 1.4, "CCSD(T)": 0.7}, "agreement": "The 5 methods differ in sign, and span 2.0. They share the structures and the model of the water, whose errors aren't in that spread.", "in_another_continuum": {"ωB97M-V in C-PCM": 0.4}}], "free_energy's_parts_kJ_per_mol": {"ωB97M-V energy in a vacuum": -20.9, "ωB97M-V SMD solvation": 26.1, "B3LYP-D4 nuclear motion, with spin and symmetry": -5.0, "total with no outer waters": 0.2, "ωB97M-V change to the model with outer waters": -15.6, "total with 12 outer waters": -15.4}, "species": [{"species": "[Pb(H₂O)₆]²⁺", "spin": "singlet", "coordination_number": 6, "shape": "distorted pentagonal pyramidal", "bonds_to_the_centre": [{"donor": "H₂O", "B3LYP-D4_lengths_Å": [2.496, 2.624, 2.641, 2.651, 2.682, 2.748], "ωB97M-V_bond_orders": [0.26, 0.2, 0.2, 0.19, 0.18, 0.15]}], "ωB97M-V_charges_e": {"Pb": 1.35, "H₂O, on average": 0.11}, "most_positive_proton": {"on": "O", "ωB97M-V_charge_e": 0.43, "B3LYP-D4_bond_length_Å": 0.972}, "ωB97M-V_levels_eV": {"highest filled": -10.929, "lowest empty": 0.47}, "ωB97M-V_dipole_D": 7.43, "ωB97M-V_SMD_solvation_energy_kJ_per_mol": -942.1, "CCSD_T1_diagnostic": 0.0107, "B3LYP-D4_zero_point_energy_kJ_per_mol": 370.8, "symmetry_number": 5, "searched": {"relaxations by the learned potential": 264, "constitutions ranked by DFT": 13, "forms that DFT began to relax": 8}, "other_forms": [{"form": "[Pb(H₂O)₅]²⁺", "spin": "singlet", "shape": "square pyramidal", "donors": {"H₂O": 5}, "free_energy_above_it_with_no_outer_waters_kJ_per_mol": {"ωB97M-V": -4.6, "PBE0-D3(BJ)": -6.3, "r²SCAN-D4": -2.1, "LC-ωPBE-D3(BJ)": -7.9}}, {"form": "[Pb(H₂O)₄]²⁺", "spin": "singlet", "shape": "seesaw", "donors": {"H₂O": 4}, "free_energy_above_it_with_no_outer_waters_kJ_per_mol": {"ωB97M-V": -4.3, "PBE0-D3(BJ)": -5.6, "r²SCAN-D4": 0.9, "LC-ωPBE-D3(BJ)": -10.1}}, {"form": "[Pb(H₂O)₃]²⁺", "spin": "singlet", "shape": "trigonal pyramidal", "donors": {"H₂O": 3}, "free_energy_above_it_with_no_outer_waters_kJ_per_mol": {"ωB97M-V": -1.7, "PBE0-D3(BJ)": -2.8, "r²SCAN-D4": 7.3, "LC-ωPBE-D3(BJ)": -9.8}}], "forms_compared_with_outer_waters": {"about": "Each is from its own search, and as DFT left it. Their free energies are by ωB97M-V and the learned potential's vibrations, and are unsure by about 10 kJ/mol. ", "forms": [{"form": "[Pb(H₂O)₆]²⁺", "spin": "singlet", "shape": "pentagonal pyramidal", "donors": {"H₂O": 6}, "free_energy_kJ_per_mol": 0}, {"form": "[Pb(H₂O)₅]²⁺", "spin": "singlet", "shape": "square pyramidal", "donors": {"H₂O": 5}, "free_energy_kJ_per_mol": 2}, {"form": "[Pb(H₂O)₇]²⁺", "spin": "singlet", "shape": "pentagonal bipyramidal", "donors": {"H₂O": 7}, "free_energy_kJ_per_mol": 9}]}, "its_clusters_with_outer_waters": [{"hydrogen_bonds_given_to_the_outer_waters": 11, "hydrogen_bonds_taken_from_them": 6, "ωB97M-V_charge_on_them_e": 0.38, "B3LYP-D4_bonds_to_the_centre_Å": {"H₂O": [2.484, 2.65, 2.679, 2.708, 2.711, 2.745]}, "ωB97M-V_chemical_potential_less_that_with_no_outer_waters_kJ_per_mol": 3.3}, {"its_form_in_this_cluster": {"form": "[Pb(H₂O)₅]²⁺", "spin": "singlet", "shape": "square pyramidal", "donors": {"H₂O": 5}}, "hydrogen_bonds_given_to_the_outer_waters": 10, "hydrogen_bonds_taken_from_them": 4, "ωB97M-V_charge_on_them_e": 0.47, "B3LYP-D4_bonds_to_the_centre_Å": {"H₂O": [2.477, 2.546, 2.612, 2.627, 2.678]}, "ωB97M-V_chemical_potential_less_that_with_no_outer_waters_kJ_per_mol": 5.2}]}, {"species": "C₃H₄N₂", "spin": "singlet", "the_ligands'_movable_protons_are_on": {"ring N": 1}, "most_positive_proton": {"on": "N", "ωB97M-V_charge_e": 0.366, "B3LYP-D4_bond_length_Å": 1.018}, "ωB97M-V_most_negative_donor's_charge_e": -0.34, "ωB97M-V_levels_eV": {"highest filled": -9.419, "lowest empty": 1.356}, "ωB97M-V_dipole_D": 3.29, "ωB97M-V_SMD_solvation_energy_kJ_per_mol": -28.4, "CCSD_T1_diagnostic": 0.012, "B3LYP-D4_zero_point_energy_kJ_per_mol": 186.8, "symmetry_number": 1, "searched": {"relaxations by the learned potential": 132, "constitutions ranked by DFT": 1, "forms that DFT began to relax": 1}, "its_clusters_with_outer_waters": [{"hydrogen_bonds_given_to_the_outer_waters": 1, "hydrogen_bonds_taken_from_them": 2, "ωB97M-V_charge_on_them_e": -0.06, "ωB97M-V_chemical_potential_less_that_with_no_outer_waters_kJ_per_mol": 16.0}, {"hydrogen_bonds_given_to_the_outer_waters": 1, "hydrogen_bonds_taken_from_them": 2, "ωB97M-V_charge_on_them_e": -0.07, "ωB97M-V_chemical_potential_less_that_with_no_outer_waters_kJ_per_mol": 16.1}, {"hydrogen_bonds_given_to_the_outer_waters": 1, "hydrogen_bonds_taken_from_them": 2, "ωB97M-V_charge_on_them_e": -0.06, "ωB97M-V_chemical_potential_less_that_with_no_outer_waters_kJ_per_mol": 13.5}]}, {"species": "[Pb(C₃H₄N₂)(H₂O)₄]²⁺", "spin": "singlet", "coordination_number": 5, "shape": "irregular, and nearest to square pyramidal", "bonds_to_the_centre": [{"donor": "ring N of C₃H₄N₂", "B3LYP-D4_lengths_Å": [2.492], "ωB97M-V_bond_orders": [0.36]}, {"donor": "H₂O", "B3LYP-D4_lengths_Å": [2.515, 2.58, 2.632, 2.8], "ωB97M-V_bond_orders": [0.25, 0.22, 0.2, 0.14]}], "ωB97M-V_charges_e": {"Pb": 1.34, "C₃H₄N₂": 0.2, "H₂O, on average": 0.12}, "the_ligands'_movable_protons_are_on": {"ring N": 1}, "most_positive_proton": {"on": "O", "ωB97M-V_charge_e": 0.433, "B3LYP-D4_bond_length_Å": 0.972}, "ωB97M-V_levels_eV": {"highest filled": -9.868, "lowest empty": 0.399}, "ωB97M-V_dipole_D": 10.93, "ωB97M-V_SMD_solvation_energy_kJ_per_mol": -882.8, "CCSD_T1_diagnostic": 0.0126, "B3LYP-D4_zero_point_energy_kJ_per_mol": 439.1, "symmetry_number": 1, "searched": {"relaxations by the learned potential": 528, "constitutions ranked by DFT": 37, "forms that DFT began to relax": 11}, "other_forms": [{"form": "[Pb(C₃H₄N₂)(H₂O)₃]²⁺", "spin": "singlet", "shape": "seesaw", "donors": {"ring N of C₃H₄N₂": 1, "H₂O": 3}, "the_ligands'_movable_protons_are_on": {"ring N": 1}, "free_energy_above_it_with_no_outer_waters_kJ_per_mol": {"ωB97M-V": -7.1, "PBE0-D3(BJ)": -7.6, "r²SCAN-D4": -4.6, "LC-ωPBE-D3(BJ)": -10.3}}, {"form": "[Pb(C₃H₄N₂)(H₂O)₂]²⁺", "spin": "singlet", "shape": "trigonal pyramidal", "donors": {"ring N of C₃H₄N₂": 1, "H₂O": 2}, "the_ligands'_movable_protons_are_on": {"ring N": 1}, "free_energy_above_it_with_no_outer_waters_kJ_per_mol": {"ωB97M-V": -2.4, "PBE0-D3(BJ)": -3.7, "r²SCAN-D4": 2.9, "LC-ωPBE-D3(BJ)": -7.9}}], "B3LYP-D4_harmonic_wavenumbers_cm⁻¹": "38i 20 42 49 56 72 90 105 113 118 138 148 151 159 169 199 204 219 235 247 304 329 411 415 420 492 519 611 645 706 782 892 921 935 950 1046 1061 1136 1198 1285 1396 1436 1512 1557 1559 1562 1572 1573 3252 3266 3279 3536 3712 3741 3751 3762 3812 3820 3831 3843", "B3LYP-D4_atoms_Å": "Pb 0.000 0.000 0.000; C 2.558 3.614 -1.333; C 2.408 3.096 -2.615; C 1.634 1.931 -2.443; N 1.339 1.760 -1.150; N 1.905 2.785 -0.493; H 3.072 4.498 -0.962; H 2.802 3.503 -3.542; H 1.280 1.217 -3.185; O 2.420 -0.741 0.504; O 0.734 1.556 1.835; O -1.677 2.028 -0.061; O 0.330 -1.506 2.338; H 1.792 2.845 0.520; H 3.047 -0.008 0.618; H 2.308 -1.129 1.391; H -0.018 1.942 2.315; H 1.265 1.097 2.507; H -2.338 1.981 0.649; H -1.231 2.880 0.071; H -0.011 -1.063 3.131; H -0.109 -2.371 2.330", "forms_compared_with_outer_waters": {"about": "Each is from its own search, and as DFT left it. Their free energies are by ωB97M-V and the learned potential's vibrations, and are unsure by about 10 kJ/mol. ", "forms": [{"form": "[Pb(C₃H₄N₂)(H₂O)₅]²⁺", "spin": "singlet", "shape": "pentagonal pyramidal", "donors": {"ring N of C₃H₄N₂": 1, "H₂O": 5}, "the_ligands'_movable_protons_are_on": {"ring N": 1}, "free_energy_kJ_per_mol": 0}, {"form": "[Pb(C₃H₄N₂)(H₂O)₄]²⁺", "spin": "singlet", "shape": "square pyramidal", "donors": {"ring N of C₃H₄N₂": 1, "H₂O": 4}, "the_ligands'_movable_protons_are_on": {"ring N": 1}, "free_energy_kJ_per_mol": 12}, {"form": "[Pb(C₃H₄N₂)(H₂O)₃]²⁺", "spin": "singlet", "shape": "seesaw", "donors": {"ring N of C₃H₄N₂": 1, "H₂O": 3}, "the_ligands'_movable_protons_are_on": {"ring N": 1}, "free_energy_kJ_per_mol": 18}]}, "its_clusters_with_outer_waters": [{"its_form_in_this_cluster": {"form": "[Pb(C₃H₄N₂)(H₂O)₅]²⁺", "spin": "singlet", "shape": "pentagonal pyramidal", "donors": {"ring N of C₃H₄N₂": 1, "H₂O": 5}, "the_ligands'_movable_protons_are_on": {"ring N": 1}}, "hydrogen_bonds_given_to_the_outer_waters": 10, "hydrogen_bonds_taken_from_them": 4, "ωB97M-V_charge_on_them_e": 0.41, "B3LYP-D4_bonds_to_the_centre_Å": {"ring N of C₃H₄N₂": [2.469], "H₂O": [2.683, 2.693, 2.696, 2.701, 2.708]}, "ωB97M-V_chemical_potential_less_that_with_no_outer_waters_kJ_per_mol": -14.3}], "the_first_cluster's_B3LYP-D4_atoms_Å": "Pb 0.000 0.000 0.000; C -4.353 0.248 1.386; C -4.682 -0.342 0.168; C -3.448 -0.552 -0.476; N -2.448 -0.119 0.300; N -3.011 0.361 1.419; H -4.967 0.589 2.217; H -5.675 -0.585 -0.201; H -3.240 -0.991 -1.448; O -0.288 2.656 -0.359; O -0.893 0.478 -2.511; O -0.544 1.013 2.424; O 0.330 -2.047 1.719; O -0.487 -2.378 -1.185; H -2.383 0.735 2.142; H -0.236 3.134 0.500; H -1.154 2.836 -0.785; H -0.018 0.684 -2.917; H -1.420 1.303 -2.477; H -0.199 1.940 2.423; H 0.020 0.512 3.059; H 0.452 -1.704 2.629; H -0.480 -2.599 1.692; H -1.064 -2.305 -1.981; H -0.996 -2.889 -0.520; O 2.157 -1.892 -2.083; H 1.253 -2.184 -1.846; H 2.040 -0.994 -2.467; O 1.169 -0.545 3.862; H 2.024 -0.307 3.406; H 1.357 -0.602 4.810; O -1.916 -3.470 0.966; H -2.780 -3.032 1.029; H -2.089 -4.408 1.142; O 2.968 2.611 1.293; H 3.767 3.140 1.441; H 2.815 2.631 0.317; O 0.346 5.697 3.780; H -0.054 5.491 4.639; H -0.191 6.425 3.430; O -2.572 2.633 -1.882; H -2.889 3.363 -2.436; H -3.369 2.244 -1.487; O 2.906 -2.041 0.602; H 2.017 -2.222 0.975; H 2.736 -1.914 -0.361; O 1.748 0.668 -3.178; H 2.030 1.407 -2.582; H 2.129 0.864 -4.047; O 2.210 2.659 -1.363; H 1.258 2.764 -1.102; H 2.461 3.498 -1.779; O 3.321 0.054 2.362; H 3.233 -0.615 1.641; H 3.193 0.932 1.938; O -1.956 -1.825 -3.451; H -1.515 -2.102 -4.268; H -1.619 -0.914 -3.265; O 0.474 3.504 2.105; H 0.428 4.287 2.701; H 1.426 3.322 1.927"}], "run_times": ["a search by a learned potential (OrbMol-v2, with a cheap continuum), with single points by B3LYP-D4 in C-PCM water in PySCF, 4 runs (3 to 25 atoms): 18 to 711 s each on 8 vCPUs (AMD EPYC).", "relaxation of the likeliest forms by B3LYP-D4 in C-PCM water, in PySCF, 5 runs (13 to 28 atoms): 160 to 700 s each on 8 vCPUs (AMD EPYC).", "a search by a learned potential (OrbMol-v2, with a cheap continuum), with single points and forces by B3LYP-D4 in C-PCM water in PySCF, 3 runs (22 to 28 atoms): 365 to 590 s each on 8 vCPUs (AMD EPYC, Intel Xeon).", "relaxation of the likeliest forms by B3LYP-D4 in C-PCM water, in PySCF, 2 runs (3 to 9 atoms): 17 to 26 s each on 4 vCPUs (AMD EPYC).", "vibrations by B3LYP-D4 in C-PCM water, in PySCF, 5 runs (3 to 13 atoms): 5 to 364 s each on 4 vCPUs (AMD EPYC, Intel Xeon).", "def2-TZVPD single points in PySCF, in four functionals in SMD water, and in ωB97M-V also in C-PCM and a vacuum, 13 runs (3 to 25 atoms): 11 to 892 s each on 4 vCPUs (AMD EPYC, Intel Xeon).", "vibrations by B3LYP-D4 in C-PCM water, in PySCF, 5 runs (16 to 22 atoms): 150 to 499 s each on 16 vCPUs (AMD EPYC, Intel Xeon).", "a search for forms with more bound waters by a learned potential (OrbMol-v2, with a cheap continuum), with single points by B3LYP-D4 in C-PCM water in PySCF, 2 runs (22 to 28 atoms): 85 to 131 s each on 8 vCPUs (AMD EPYC, Intel Xeon).", "a search of outer waters by a learned potential (OrbMol-v2, with a cheap continuum), 12 runs (45 to 61 atoms): 512 to 1,381 s each on 32 vCPUs (AMD EPYC, Intel Xeon).", "relaxation with outer waters by B3LYP-D4 in C-PCM water, in PySCF, 12 runs (45 to 61 atoms): 387 to 1,917 s each on 16 vCPUs (AMD EPYC, Intel Xeon).", "def2-TZVPD single points in PySCF, in three functionals in SMD water, 7 runs (45 to 55 atoms): 629 to 994 s each on 16 vCPUs (AMD EPYC, Intel Xeon).", "def2-TZVPD single points in PySCF, in three functionals in SMD water, 5 runs (55 to 61 atoms): 690 to 983 s each on 32 vCPUs (AMD EPYC).", "vibrations with outer waters by B3LYP-D4 in C-PCM water, in PySCF, 10 runs (45 to 61 atoms): 1,292 to 2,257 s each on 32 vCPUs (AMD EPYC, Intel Xeon)."]}